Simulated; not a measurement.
{"formula": "C16H20N2O", "space_group": "C2", "property": "orbital make-up of the electronic states", "method": {"name": "r²SCAN+rVV10, with Löwdin's projections of the states", "program": "our DFT code", "known_error": "In our tests on 61 crystals, our DFT code and VASP agreed within 0.05 eV on a centre and 1 point on a share nine times in ten, but another choice of orbitals often changes a share by 10 to 60% of itself, and typically moves a centre by 0.1 eV, or by 0.3 for an early metal's d and 0.7 for a metal's p."}, "notes": ["Our DFT code projects the states on free atoms' orbitals, made orthogonal by Löwdin's method, and our own script averages over energy, so counts and shares are approximate.", "A shell's centre is the mean energy of the middle 80% of its filled states, over all its element's atoms, and its marks are the means around their 10% and 90% points. Its count includes its share of the bonds, so a formally empty shell has one too.", "Energies are from the valence-band top, and states are counted down to −12 eV. A shell may have gaps between its marks, so its centre is a mean and needn't be a level. Weight in a distant band can pull a mark far out, and the centre too.", "The shares of the highest filled and the lowest empty state are means over any states that are degenerate with them. Those within 0.3 eV can differ, since a flatter band nearby can outweigh that state.", "The rest of the states lies in shells that aren't named, such as most elements' outer s, or in no orbital, as between the atoms.", "The remaining notes are on the crystal's structure and ground state.", "In a crystal of molecules, the gap in r²SCAN+rVV10 was typically 35 to 45% narrower than by G₀W₀ in our tests."], "caution": "Some of these results are doubtful; see the notes after them.", "values": {"filled_shells": {"C 2p": {"electrons_per_atom": 2.9, "centre_eV": -4.86, "lower_mark_eV": -9.1, "upper_mark_eV": -1.1}, "H 1s": {"electrons_per_atom": 0.7, "centre_eV": -5.81, "lower_mark_eV": -10.1, "upper_mark_eV": -3.2}, "O 2p": {"electrons_per_atom": 4.7, "centre_eV": -3.29, "lower_mark_eV": -7.3, "upper_mark_eV": -1.0}, "N 2p": {"electrons_per_atom": 3.6, "centre_eV": -5.8, "lower_mark_eV": -10.0, "upper_mark_eV": -1.1}}, "shares_within_0.3_eV_of_the_valence_band_top_percent": {"C 2p": 97, "H 1s": 1, "the rest": 1}, "shares_within_0.3_eV_of_the_conduction_band_bottom_percent": {"C 2p": 88, "H 1s": 2, "N 2p": 1, "the rest": 9}, "shares_of_the_highest_filled_state_percent": {"C 2p": 97, "H 1s": 1, "the rest": 1}, "shares_of_the_lowest_empty_state_percent": {"C 2p": 89, "H 1s": 1, "N 2p": 1, "the rest": 9}}, "structure": {"cell": {"a": 19.794, "b": 4.815, "c": 16.442, "beta": 117.28}, "sites": [["C", "4c", 0.0014, 0.0129, 0.2569], ["C", "4c", -0.0036, 0.7644, 0.1384], ["C", "4c", 0.0315, 1, 0.84], ["C", "4c", 0.0482, 0.785, 0.2919], ["C", "4c", 0.0672, 0.7913, 0.4531], ["C", "4c", 0.099, 0.7014, 0.3886], ["C", "4c", 0.1311, 0.2978, 0.0716], ["C", "4c", 0.1474, 0.2751, 0.6961], ["C", "4c", 0.1609, 0.1021, 0.141], ["C", "4c", 0.1794, 0.8221, 0.4211], ["C", "4c", 0.1783, 0.4356, 0.0428], ["C", "4c", 0.2146, 0.6761, 0.8462], ["C", "4c", 0.2145, 0.7111, 0.3634], ["C", "4c", 0.2327, 0.3227, 0.7415], ["C", "4c", 0.2385, 0.039, 0.1832], ["C", "4c", 0.2446, 0.8737, 0.9158], ["H", "4c", 0.0141, 0.6781, 0.9268], ["H", "4c", 0.008, 0.1715, 0.7031], ["H", "4c", 0.0106, 0.7046, 0.4318], ["H", "4c", 0.0626, 0.0175, 0.4546], ["H", "4c", 0.0712, 0.145, 0.8884], ["H", "4c", 0.0725, 0.457, 0.2242], ["H", "4c", 0.0705, 0.3406, 0.0394], ["H", "4c", 0.1046, 0.7223, 0.5228], ["H", "4c", 0.1045, 0.4746, 0.3909], ["H", "4c", 0.1301, 0.197, 0.746], ["H", "4c", 0.1161, 0.4665, 0.6661], ["H", "4c", 0.1321, 0.1198, 0.6422], ["H", "4c", 0.1236, -0.004, 0.1629], ["H", "4c", 0.1553, 0.5899, 0.9889], ["H", "4c", 0.1541, 0.6332, 0.8149], ["H", "4c", 0.1762, 0.0487, 0.4176], ["H", "4c", 0.2151, 0.7629, 0.4924], ["H", "4c", 0.2075, 0.9809, 0.9376], ["H", "4c", 0.2346, 0.1044, 0.3347], ["H", "4c", 0.2605, 0.125, 0.771], ["O", "4c", 0.2158, 0.4574, 0.3508], ["N", "4c", 0.045, 0.6382, 0.2188], ["N", "4c", 0.241, 0.8987, 0.3253]], "relaxed_in": "r²SCAN+rVV10", "starting_structure": "a measured one from the Crystallography Open Database"}, "ground_state": {"method": "r²SCAN+rVV10", "program": "our DFT code", "energy_above_hull_meV_per_atom": 127, "magnetic_order": "none"}, "notes_on_the_results": {"notes": ["What a shell has below the lowest energy that is counted, as in the 2s bands of N, O and F, is left out, so its count can be short. That limit may run through a band here, so the marks and centres of H 1s may depend on it.", "The remaining notes are on the crystal's structure and ground state.", "The crystal's relaxation moved far from the starting structure.", "Its volume ends 6% smaller than in the measured structure from which it began. The calculation leaves out thermal and zero-point expansion."]}, "run_times": {"this_property": ["Our DFT code, r²SCAN+rVV10 single point with density of states (78 atoms, 6×6×6 k-mesh, 12×12×12 k-mesh for the density of states): 30 min on 16 vCPUs (Intel Xeon)."]}}